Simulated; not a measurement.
{"formula": "SnGeSe3", "space_group": "P2_1/c", "property": "Bader charges", "method": {"name": "r²SCAN+rVV10, with Bader's analysis of the density", "program": "our DFT code", "known_error": "In our tests on over 100 crystals, our DFT code's and VASP's mean charges of an element differed by 0.01 e in the median, and by about 0.3 e at most, in perchlorates, where our DFT code's match a calculation with all the electrons."}, "notes": ["Sites are numbered by element in the order of the structure's list, and are given only where an element's atoms differ by 0.05 e or more.", "A Bader charge is not an oxidation state: in a salt it's usually smaller, and in an alloy it also counts how the atoms share the space.", "Our own script averages the atoms' charges, and gives any maximum of the density on a bond between two like atoms of a non-metal or metalloid to those atoms.", "The values leave out spin–orbit coupling."], "caution": "The crystal's structure or ground state is in some doubt; see the notes after the results.", "values": {"mean_charges_e": {"Sn": 0.96, "Ge": 1.01, "Se": -0.66}, "charges_of_unlike_sites_e": {"Se1": -0.72, "Se2": -0.69, "Se3": -0.57}, "mean_basin_volumes_Å3": {"Sn": 26.5, "Ge": 15.6, "Se": 31.8}}, "structure": {"cell": {"a": 7.493, "b": 10.452, "c": 7.269, "beta": 105.01}, "sites": [["Sn", "4e", 0.1272, 0.0906, 0.2505], ["Ge", "4e", 0.3201, 0.7041, 0.5055], ["Se", "4e", 0.0416, 0.683, 0.9378], ["Se", "4e", 0.2256, 0.495, 0.4031], ["Se", "4e", 0.4854, 0.2031, 0.674]], "relaxed_in": "r²SCAN+rVV10", "starting_structure": "a calculated one from the Open Quantum Materials Database"}, "ground_state": {"method": "r²SCAN+rVV10", "program": "our DFT code", "energy_above_hull_meV_per_atom": 7, "magnetic_order": "none"}, "notes_on_the_results": {"notes": ["The remaining notes are on the crystal's structure and ground state.", "At its size, the gap in r²SCAN+rVV10 is typically 20 to 40% too narrow, by our tests, and can be under half the real one."]}, "run_times": {"this_property": ["Our DFT code, r²SCAN+rVV10 single point with Bader charges (20 atoms, 90 k-points): 31 s on 16 vCPUs (AMD EPYC)."]}}